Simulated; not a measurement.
{"formula": "V2WSi6", "space_group": "C222", "property": "Bader charges", "method": {"name": "r²SCAN, with Bader's analysis of the density", "program": "our DFT code", "known_error": "In our tests on over 100 crystals, our DFT code's and VASP's mean charges of an element differed by 0.01 e in the median, and by about 0.3 e at most, in perchlorates, where our DFT code's match a calculation with all the electrons."}, "notes": ["Sites are numbered by element in the order of the structure's list, and are given only where an element's atoms differ by 0.05 e or more.", "A Bader charge is not an oxidation state: in a salt it's usually smaller, and in an alloy it also counts how the atoms share the space.", "Our own script averages the atoms' charges, and gives any maximum of the density on a bond between two like atoms of a non-metal or metalloid to those atoms.", "Electrons between the atoms, as in an electride, count as an atom's unless the density has a maximum there.", "The values leave out spin–orbit coupling."], "caution": "The crystal's structure or ground state is in some doubt; see the notes after the results.", "values": {"mean_charges_e": {"V": 0.91, "W": 0.11, "Si": -0.32}, "charges_of_unlike_sites_e": {"Si1": -0.26, "Si2": -0.35}, "mean_basin_volumes_Å3": {"V": 9.6, "W": 15.2, "Si": 13.5}}, "structure": {"cell": {"a": 4.579, "b": 7.903, "c": 6.371}, "sites": [["V", "4k", 0.25, 0.25, 0.6677], ["W", "2a", 0, 0, 0], ["Si", "4g", 0, 0.3362, 0], ["Si", "8l", 0.239, 0.4173, 0.3381]], "relaxed_in": "r²SCAN", "starting_structure": "a calculated one, made by putting other elements into a structure from the Materials Project or the Crystallography Open Database and relaxing it with the learned potential PET-OMat"}, "ground_state": {"method": "r²SCAN", "program": "our DFT code", "energy_above_hull_meV_per_atom": 11, "magnetic_order": "antiferromagnetic", "kind_of_order_is_decided_in_this_method": false}, "notes_on_the_results": {"notes": ["The remaining notes are on the crystal's structure and ground state.", "The magnetic order is undecided, since the lowest states are too close to rank with confidence. Only some starts reach its moments, and DFT often gives such a metal moments that the real one lacks, so this one's may not be real."]}, "run_times": {"this_property": ["Our DFT code, r²SCAN single point with Bader charges (18 atoms, 384 k-points, spin-polarised): 65 s on 16 vCPUs (AMD EPYC)."]}}